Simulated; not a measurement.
{"material": "P2₁/m MoTe₂(001) on P6/mmm YSi₂(11-20)", "family": "joints between two conductors", "design": {"substrate": "YSi2 P6/mmm", "film": "MoTe2 P2_1/m", "fit": 1}, "method": "One abrupt interface between two stoichiometric slabs in vacuum, at 0 K, with the film strained to the substrate. Indices are on the axes of each space group's standard setting. Each crystal was relaxed beforehand in r²SCAN+rVV10 in VASP. The learned potential PET-MAD ranked its faces and endings, and with D3 chose the arrangement, and but for magnetic metals and some other magnets set the film's thinning and inner displacements and each slab's far face, which DFT holds as they are. r²SCAN+rVV10 in our DFT code (PAW, 480 eV, dipole correction) relaxed up to 6 Å on each side of the interface, and the same atoms of each slab alone, for up to three pairs of endings. The values are those of the pair with the highest work of separation less the cost of its two cuts, which is the potential's less what the bare slabs gain in DFT.", "check_against_measurements": {"summary": "The works were compared with published values for 30 pairs. The 6 pairs of solid elements, whose values rest on estimated surface energies, were 0.27 J/m² off (root mean square), but the 24 of a metal on a carbide, nitride or boride, mostly measured as liquid drops and then raised by 28% (the median by which the solid metals' calculated surface energies exceed their liquids' measured surface tensions), were 1.3 J/m² too high on average, and their differences hardly beat predicting none (1.15 against 1.26 J/m²). The work functions of 41 faces, nearly all of elements, were 0.31 eV off, and 0.11 eV too low on average. Works between other compounds, and the distance, are unchecked. About a fifth of the library was added after this comparison: most of its magnets, ordered alloys and semimetals, every crystal of over 24 atoms, and those with Pr, Nd or a noble gas.", "properties": {"work of separation": {"bar": "missed, with an error in a change of 1.18 J/m², against a bar of 0.45 and 1.44 for predicting no change", "least_change_taken_as_resolved": "1.45 J/m²"}, "contact potential": {"bar": "missed, with an error in a change of 0.41 eV, against a bar of 0.30 and 0.82 for predicting no change", "least_change_taken_as_resolved": "0.45 eV"}}}, "warnings": ["Nothing tests how far the two crystals would react in time, or whether this interface could be grown. Other faces, endings or oxygen contents can give very different values."], "caution": "Some of these results are doubtful; see the notes after them.", "substrate": {"formula": "YSi2", "space_group": "P6/mmm", "lattice_lengths_A": [4.067, 4.067, 3.975], "face": "(11-20)", "cells_in_the_ending": 1, "outer_planes_before_relaxing": "YSi₂, YSi₂ at 2.0 Å", "on_the_relaxed_bare_face": "each element's outermost atom lies at a depth of 0.0 Å for Si and 0.2 Å for Y", "bare_work_function_eV": 3.77}, "film": {"formula": "MoTe2", "space_group": "P2_1/m", "lattice_lengths_A": [6.331, 3.497, 14.167], "face": "(001)", "cells_in_the_ending": 1, "outer_planes_before_relaxing": "Te, Te at 0.6 Å, Mo₂ at 2.1 Å", "on_the_relaxed_bare_face": "each element's outermost atom lies at a depth of 0.0 Å for Te and 2.0 Å for Mo", "note": "The lattice lengths are the unstrained crystal's, and the bare levels the strained film's.", "bare_work_function_eV": 4.68}, "fit": "4 cells of MoTe₂(001) on 3 of YSi₂(11-20), with [1-10] along [1-100], in 84.0 Å² and 102 atoms; the film is strained by −0.7% and −4.5% in the plane and +4.2% along its normal", "values": {"work_of_separation_J_per_m2": 0.51, "shortest_distance_across_A": 3.23, "contact_potential_eV": 0.91}, "standard_errors": {"contact_potential_eV": 0.01}, "definitions": {"work_of_separation_J_per_m2": "The energy to part the interface into two relaxed slabs, with the film still strained.", "shortest_distance_across_A": "The shortest distance between an atom of the substrate and one of the film.", "contact_potential_eV": "The film's work function less the substrate's, on the bare faces that join.", "standard_errors": "Rough allowances for tied endings, a field in a slab, charge in r²SCAN's bands or a semimetal's gap on the k-mesh. They aren't statistical, and leave out the method's own error."}, "search": ["the learned potential PET-MAD, with D3's dispersion, relaxed 32 placings of 2 pairs of endings, and has a work of separation of 0.66 J/m² for this one", "YSi₂ ends, before relaxing and in one cell of its face, in YSi₂, YSi₂ at 2.0 Å", "MoTe₂ ends, before relaxing and in one cell of its face, in Te, Te at 0.6 Å, Mo₂ at 2.1 Å"], "other_endings": ["in the same DFT with MoTe₂ ending in another arrangement of the same planes, which ranks 0.00 J/m² behind: contact potential +0.89 eV and work of separation 0.50 J/m², with a bare work function of 4.67 eV for MoTe₂ and Te–Si nearest across (its joined cell's furthest atom, of Te, moved 0.22 Å)", "another pair of endings ties with the first, in this ranking or in the potential's alone, so its values could have come first"], "bonding": "shortest distance across 3.23 Å (Te–Si, the film's atom first); contacts within 1.17 times their covalent radii and 0.7 Å of both atoms' shortest: Te–Y 4.8 per nm² at 3.38–3.53 Å", "structure": {"cell_A": [[0.0, 7.044, 0.0], [-11.926, 0.0, 0.0], [0.0, 0.0, 38.4]], "symbols": "Y Si Si Y Si Si Y Si Si Y Si Si Y Si Si Y Si Si Y Si Si Y Si Si Y Si Si Y Si Si Y Si Si Y Si Si Y Si Si Y Si Si Y Si Si Y Si Si Y Si Si Y Si Si Te Te Mo Mo Te Te Te Te Mo Mo Te Te Te Te Mo Mo Te Te Te Te Mo Mo Te Te Te Te Mo Mo Te Te Te Te Mo Mo Te Te Te Te Mo Mo Te Te Te Te Mo Mo Te Te", "substrate_atoms": 54, "positions_from_the_learned_potential_A": [[-7.96, 3.53, 7.32], [-5.96, 1.23, 7.05], [-5.97, 5.83, 7.05], [-7.95, 0.01, 9.11], [-5.97, 4.73, 9.14], [-5.97, 2.32, 9.13], [-7.95, 3.53, 11.16], [-5.96, 1.17, 11.15], [-5.96, 5.88, 11.16], [-7.95, 0.0, 13.15], [-5.96, 4.7, 13.17], [-5.95, 2.36, 13.16], [-7.95, 3.53, 15.16], [-5.97, 1.19, 15.19], [-5.97, 5.85, 15.21], [-7.97, 7.01, 17.19], [-5.94, 4.76, 17.32], [-6.0, 2.35, 17.21], [-3.98, 3.53, 7.32], [-1.99, 1.23, 7.05], [-1.99, 5.83, 7.05], [-3.98, 0.01, 9.11], [-1.99, 4.73, 9.14], [-1.99, 2.32, 9.13], [-3.98, 3.53, 11.16], [-1.99, 1.17, 11.15], [-1.98, 5.88, 11.16], [-3.98, 7.04, 13.17], [-1.99, 4.68, 13.15], [-1.99, 2.34, 13.17], [-3.98, 3.51, 15.22], [-1.97, 1.18, 15.21], [-1.97, 5.84, 15.18], [-3.98, 7.04, 17.15], [-1.95, 4.68, 17.19], [-2.0, 2.28, 17.32], [-0.0, 3.53, 7.32], [-9.94, 1.23, 7.05], [-9.94, 5.83, 7.05], [-0.0, 0.01, 9.11], [-9.94, 4.73, 9.14], [-9.94, 2.32, 9.13], [-0.0, 3.53, 11.16], [-9.94, 1.17, 11.15], [-9.94, 5.88, 11.16], [-0.0, 7.04, 13.14], [-9.94, 4.69, 13.15], [-9.94, 2.35, 13.15], [-11.92, 3.5, 15.16], [-9.93, 1.17, 15.16], [-9.95, 5.86, 15.17], [-11.9, 0.02, 17.21], [-9.93, 4.73, 17.2], [-9.94, 2.29, 17.18], [-1.21, 1.24, 31.35], [-4.18, 6.55, 30.83], [-3.02, 1.59, 29.37], [-3.44, 4.41, 29.18], [-2.28, 6.49, 27.73], [-2.27, 2.99, 27.19], [-3.45, 0.89, 24.17], [-0.45, 2.69, 23.55], [-1.67, 0.63, 22.13], [-4.14, 6.48, 22.03], [-2.4, 2.73, 20.52], [-2.39, 6.28, 19.97], [-4.19, 3.0, 31.35], [-7.17, 1.26, 30.83], [-6.01, 3.35, 29.37], [-6.42, 6.17, 29.18], [-5.26, 1.2, 27.73], [-5.26, 4.75, 27.19], [-6.45, 2.68, 24.05], [-3.42, 4.38, 23.65], [-4.56, 2.29, 22.15], [-7.26, 1.31, 21.89], [-5.32, 4.44, 20.56], [-5.34, 0.84, 20.05], [-7.17, 4.77, 31.35], [-10.15, 3.02, 30.83], [-8.99, 5.11, 29.37], [-9.4, 0.88, 29.18], [-8.25, 2.97, 27.73], [-8.24, 6.51, 27.19], [-9.42, 4.4, 24.06], [-6.46, 6.21, 23.55], [-7.62, 4.13, 22.07], [-10.13, 2.97, 21.88], [-8.36, 6.26, 20.41], [-8.32, 2.75, 19.88], [-10.16, 6.53, 31.35], [-1.2, 4.79, 30.83], [-0.04, 6.87, 29.37], [-0.46, 2.65, 29.18], [-11.23, 4.73, 27.73], [-11.22, 1.23, 27.19], [-0.43, 6.21, 24.04], [-9.41, 0.87, 23.54], [-10.55, 5.81, 22.05], [-1.28, 4.82, 21.93], [-11.35, 0.91, 20.45], [-11.4, 4.38, 19.96]], "relaxed_positions_A": [[-7.96, 3.53, 7.32], [-5.96, 1.23, 7.05], [-5.97, 5.83, 7.05], [-7.95, 0.01, 9.11], [-5.97, 4.73, 9.14], [-5.97, 2.32, 9.13], [-7.95, 3.53, 11.16], [-5.96, 1.17, 11.15], [-5.96, 5.88, 11.16], [-7.94, 0.0, 13.14], [-5.95, 4.69, 13.16], [-5.96, 2.35, 13.15], [-7.95, 3.54, 15.15], [-5.97, 1.18, 15.19], [-5.97, 5.86, 15.21], [-7.98, 7.03, 17.16], [-5.96, 4.76, 17.29], [-6.02, 2.37, 17.18], [-3.98, 3.53, 7.32], [-1.99, 1.23, 7.05], [-1.99, 5.83, 7.05], [-3.98, 0.01, 9.11], [-1.99, 4.73, 9.14], [-1.99, 2.32, 9.13], [-3.98, 3.53, 11.16], [-1.99, 1.17, 11.15], [-1.98, 5.88, 11.16], [-3.98, 7.05, 13.16], [-1.99, 4.69, 13.15], [-2.0, 2.35, 13.16], [-3.97, 3.52, 15.21], [-1.97, 1.18, 15.2], [-1.97, 5.86, 15.18], [-3.97, 7.05, 17.13], [-1.94, 4.68, 17.17], [-1.98, 2.29, 17.3], [-0.0, 3.53, 7.32], [-9.94, 1.23, 7.05], [-9.94, 5.83, 7.05], [-0.0, 0.01, 9.11], [-9.94, 4.73, 9.14], [-9.94, 2.32, 9.13], [-0.0, 3.53, 11.16], [-9.94, 1.17, 11.15], [-9.94, 5.88, 11.16], [-0.0, 7.04, 13.13], [-9.94, 4.69, 13.14], [-9.94, 2.36, 13.14], [-11.92, 3.51, 15.14], [-9.93, 1.18, 15.16], [-9.94, 5.87, 15.16], [-11.9, 0.02, 17.17], [-9.92, 4.73, 17.18], [-9.95, 2.33, 17.18], [-0.92, 1.75, 31.47], [-3.89, 7.05, 30.95], [-2.73, 2.1, 29.49], [-3.15, 4.92, 29.3], [-1.99, 7.0, 27.85], [-1.98, 3.5, 27.32], [-3.44, 0.88, 24.3], [-0.49, 2.63, 23.63], [-1.72, 0.56, 22.24], [-4.24, 6.53, 22.14], [-2.43, 2.72, 20.64], [-2.5, 6.21, 20.09], [-3.9, 3.51, 31.47], [-6.88, 1.77, 30.95], [-5.72, 3.86, 29.49], [-6.13, 6.68, 29.3], [-4.97, 1.71, 27.85], [-4.97, 5.26, 27.32], [-6.46, 2.67, 24.18], [-3.45, 4.36, 23.69], [-4.58, 2.24, 22.28], [-7.2, 1.29, 21.99], [-5.38, 4.44, 20.7], [-5.34, 0.85, 20.1], [-6.88, 5.27, 31.47], [-9.86, 3.53, 30.95], [-8.7, 5.62, 29.49], [-9.11, 1.39, 29.3], [-7.96, 3.47, 27.85], [-7.95, 7.02, 27.32], [-9.46, 4.39, 24.18], [-6.5, 6.14, 23.66], [-7.67, 4.08, 22.21], [-10.22, 3.02, 21.97], [-8.36, 6.25, 20.53], [-8.37, 2.7, 20.03], [-9.87, 7.04, 31.47], [-0.91, 5.29, 30.95], [0.25, 7.38, 29.49], [-0.17, 3.15, 29.3], [-10.94, 5.23, 27.85], [-10.93, 1.74, 27.32], [-0.43, 6.19, 24.15], [-9.44, 0.84, 23.58], [-10.55, 5.77, 22.15], [-1.25, 4.8, 22.01], [-11.4, 0.9, 20.55], [-11.43, 4.39, 20.01]], "largest_force_eV_per_A": 0.036}, "notes_on_the_results": {"warnings": ["MoTe₂ has few states at its Fermi level, which its faces, strain or doping can therefore move, and it's calculated without spin–orbit coupling."]}, "run_times": ["structure search with the learned potential PET-MAD and D3 (102 atoms): 107 s on 16 vCPUs (Intel Xeon).", "r²SCAN+rVV10 relaxation of a slab in our DFT code, 5 runs (48 to 102 atoms): 38 to 424 s each on 16 vCPUs (Intel Xeon).", "r²SCAN+rVV10 single point of a slab in our DFT code, 2 runs (102 atoms): 214 to 336 s each on 60 vCPUs (AMD EPYC, Intel Xeon).", "r²SCAN+rVV10 single point of a slab in our DFT code, 3 runs (48 to 54 atoms): 116 to 223 s each on 16 vCPUs (Intel Xeon)."]}